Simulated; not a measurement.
{"material": "amorphous SiO₂/largely crystalline HfO₂ with an oxide layer of Al, at 10.9×10¹⁴ cations/cm²", "family": "thinner and thicker dipole layers between amorphous silica and largely crystalline hafnia", "design": {"dopant": "Al", "codopant": null, "share": 50, "cations": 12}, "added_cations_1e14_per_cm2": {"Al": 10.88}, "method": "Learned potentials made this structure. NEP89 quenched the two films, and PET-MAD relaxed them, and then, with every mass set to 25 u, melted the middle of the stack at 5000 K, held it at 3200 K for 4.5 ps, cooled it to 1400 K in 9 ps and then to 100 K, and relaxed it. r²SCAN at 500 eV (PAW, Γ point, dipole correction) then relaxed it for up to 12 steps, towards 0.12 eV/Å. Atoms tagged 0 stayed where the potentials put them, and those tagged 2 moved as one body. The undoped stacks' and crystalline oxides' values were calculated beforehand in the DFT code, with the same PAW files. A threshold shift is the vacuum step of a blank, which is the same stack with a layer of HfO₂, less this stack's. The blank's layer has as many cations as this one. What HSE06 adds to the blank is taken from a blank with eight. No cell was tested for whether bonds still join the silica to the hafnia.", "check_against_measurements": "At this dose the method failed its check. With La, Al and Y, mean shifts from the blank were 0.37 V off, where predicting no shift gives 0.29, though the three came out in the measured order. From the stack with no layer, which wasn't the check's zero, they were 0.20 V off. The measured values were interpolated or scaled from other doses, and the other elements and quantities are unchecked at this one. Measured with Al alone, in other stacks: +40 mV for each 10¹⁴/cm² (Suarez-Segovia et al., IEEE Electron Device Letters), and +0.12 V for 0.56 nm of its oxide (Zheng et al., IEEE Transactions on Electron Devices, 2022).", "limits": "There is no silicon channel, gate metal or fixed charge, and the layer was put at the interface by hand. The potentials have no explicit long-range electrostatics. PET-MAD's energies favour large dipoles more than r²SCAN's do, so it probably exaggerates differences between layers. The slab's free faces can set its gap. The melt's height is fixed by an assumed volume for each oxide, which the added thickness mostly repeats.", "note": "This is one small glass. Its step scatters from glass to glass by 0.6 to 1.2 V, depending on the layer, so only the mean of many is a prediction. A state's shares are as the DFT code divides it among the atoms, and another division would give other shares.", "zero_of_the_shifts": "The blank only adds HfO₂ to HfO₂, which should shift nothing, yet its vacuum step lies 0.41 ± 0.05 V from that of the stack with no layer, for an unknown cause. So the zero of these shifts is unsure by about that much, and those from the blank were mostly more negative than the measured ones.", "threshold_shift_of_all_cells_V": {"mean": 0.295, "standard_error": 0.088, "cells": 125, "mean_from_the_stack_with_no_layer": 0.718}, "r2SCAN": {"vacuum_step_hafnia_less_silica_eV": -2.001, "slab_gap_eV": 2.847, "highest_filled_state_shares": {"Si": 0.03, "O": 0.96, "Hf": 0.0, "Al": 0.01}, "lowest_empty_state_shares": {"Si": 0.0, "O": 0.48, "Hf": 0.51, "Al": 0.0}, "threshold_shift_V": 1.262, "largest_force_left_eV_per_angstrom": 0.092, "dopants": {"Al": {"effective_coordination_number": 4.16, "oxygen_bond_angstrom": 1.794, "share_of_its_oxygens_on_Si": 0.31, "share_of_its_oxygens_on_Hf": 0.67}}, "Si_O_Si_bridges": 42, "oxygens_on_one_Si": 12, "O_O_bonds": 0}, "structure_from_the_learned_potentials": {"cell_angstrom": [10.5, 10.5, 30.0], "elements": "Si O O Si Si Si Si O O Si Si O Si O O O O O O Si O O Si O O O O Si O Si O Si O O O O O O Si O O O Si O Si O Si Si O Si O Si Si O O Si O O O O O O O Si O Si O O O O O O O O O O Hf O O O O O O Hf Hf O Hf Hf Hf Hf O Hf O O Hf Hf Hf O O O O O O Hf Hf O O O O O O O Hf O O Hf O O O O O Hf O Hf O O O O O O O Hf O Hf O Hf Hf O O O Hf O Hf Hf Al O O O O O O O O O Al Al Al Al O O Al O Al Al O Al Al O Al O O O Al O", "tags": "111001111100101010001101100110101000101010111000011100101001101101110101111211211211111112111211211121221121112122111221211122121221121121112211111111111111111111111111111111", "positions_angstrom": [[1.108, 0.896, 13.504], [4.231, 4.684, 10.451], [2.63, 8.573, 11.073], [3.596, 3.694, 6.448], [5.059, 10.08, 8.268], [7.772, 4.742, 11.753], [0.839, 3.52, 12.505], [8.785, 10.32, 11.824], [0.166, 2.125, 12.945], [1.445, 7.626, 11.573], [6.963, 6.134, 8.035], [6.933, 4.547, 8.326], [9.546, 9.541, 10.647], [4.485, 0.013, 5.057], [6.225, 5.119, 12.042], [4.47, 0.942, 7.572], [2.468, 3.363, 12.357], [0.477, 1.61, 7.715], [4.698, 9.013, 7.12], [1.615, 8.083, 6.907], [4.728, 1.881, 12.548], [10.217, 5.809, 9.157], [4.222, 6.594, 6.401], [0.161, 4.082, 11.185], [7.962, 3.658, 10.572], [10.227, 4.294, 7.057], [6.672, 10.283, 8.434], [4.232, 8.74, 11.09], [2.358, 0.831, 12.469], [5.058, 1.201, 6.054], [8.49, 4.027, 13.046], [3.952, 9.093, 5.656], [10.128, 0.078, 9.563], [4.401, 7.62, 5.12], [2.312, 8.982, 5.698], [0.42, 6.954, 6.834], [3.839, 5.737, 12.952], [8.428, 6.353, 7.333], [4.308, 3.343, 9.535], [5.656, 6.439, 7.143], [0.126, 8.492, 11.242], [4.059, 3.789, 7.995], [3.307, 2.033, 11.855], [3.356, 2.202, 10.239], [7.2, 3.247, 9.222], [4.502, 2.638, 5.604], [7.608, 0.792, 7.535], [0.862, 3.185, 7.532], [8.03, 2.126, 8.407], [7.702, 7.439, 10.696], [1.313, 7.461, 13.175], [0.808, 4.973, 9.994], [9.959, 5.845, 7.573], [2.048, 3.235, 6.432], [8.597, 8.491, 9.855], [10.395, 0.1, 7.969], [6.794, 6.866, 9.463], [1.39, 3.783, 8.959], [3.802, 5.15, 5.799], [4.546, 9.575, 9.704], [4.7, 9.56, 12.382], [8.996, 0.065, 7.106], [1.004, 4.595, 13.719], [4.749, 5.699, 11.63], [0.916, 9.347, 7.708], [8.269, 3.483, 14.544], [5.76, 2.638, 9.604], [4.778, 7.208, 11.046], [6.688, 1.162, 6.219], [1.611, 6.166, 10.78], [2.917, 7.122, 7.316], [8.492, 6.138, 11.352], [5.742, 0.118, 19.375], [1.368, 3.735, 20.261], [7.111, 6.962, 18.89], [6.825, 0.314, 24.943], [8.061, 3.589, 19.193], [8.484, 1.917, 15.026], [8.754, 6.09, 23.302], [4.571, 7.669, 18.85], [0.752, 6.738, 20.043], [10.019, 4.05, 22.561], [9.262, 2.341, 20.349], [10.279, 2.085, 16.273], [5.894, 7.682, 17.224], [9.045, 0.262, 16.666], [2.215, 10.497, 19.009], [2.325, 7.51, 16.596], [0.228, 2.455, 21.623], [5.352, 5.89, 23.812], [9.166, 7.634, 21.082], [5.618, 2.456, 22.02], [10.02, 9.095, 18.685], [3.665, 9.482, 23.77], [5.647, 1.842, 18.482], [10.416, 6.02, 21.907], [7.691, 7.668, 22.596], [3.186, 10.393, 20.718], [3.643, 0.599, 17.639], [2.463, 5.816, 18.1], [6.737, 4.892, 24.786], [9.714, 3.124, 17.956], [0.457, 7.591, 23.066], [5.585, 9.933, 23.752], [2.686, 7.094, 19.765], [6.446, 8.478, 21.134], [7.498, 2.757, 22.853], [6.378, 6.054, 22.032], [9.296, 5.158, 19.743], [3.73, 7.546, 21.433], [2.076, 2.554, 22.687], [8.648, 7.964, 16.971], [2.829, 0.625, 22.515], [6.15, 7.961, 23.922], [10.41, 6.072, 17.468], [9.449, 0.713, 19.043], [4.087, 5.303, 19.976], [6.47, 0.346, 22.135], [4.71, 4.177, 22.789], [7.713, 1.631, 18.482], [3.598, 6.622, 24.314], [3.011, 4.035, 21.586], [6.396, 3.02, 20.192], [3.123, 2.272, 16.1], [8.633, 9.348, 23.214], [9.977, 0.882, 22.658], [1.405, 1.545, 15.061], [8.989, 2.478, 24.892], [6.371, 9.45, 16.442], [1.925, 5.716, 22.28], [4.545, 1.368, 23.339], [9.285, 7.136, 18.873], [1.445, 3.381, 16.894], [8.267, 1.006, 23.773], [8.687, 8.777, 14.29], [10.204, 9.467, 21.915], [8.391, 4.133, 23.987], [4.074, 3.176, 17.822], [0.662, 0.491, 20.441], [8.566, 10.172, 20.513], [2.548, 7.749, 23.07], [1.543, 9.68, 22.818], [0.653, 4.499, 18.444], [5.658, 6.846, 20.326], [0.076, 8.34, 14.086], [4.008, 0.569, 14.965], [6.688, 0.091, 14.007], [5.923, 1.321, 16.545], [0.753, 8.594, 15.941], [6.879, 6.554, 15.778], [2.147, 8.569, 18.475], [9.792, 6.672, 14.698], [0.406, 10.032, 13.754], [3.986, 2.453, 20.838], [7.723, 9.528, 12.943], [2.803, 4.936, 14.027], [8.346, 7.384, 15.323], [0.284, 5.355, 15.165], [6.824, 3.93, 15.005], [3.6, 3.703, 14.985], [7.35, 0.538, 15.696], [6.81, 4.165, 17.779], [4.979, 0.4, 13.434], [6.302, 4.915, 16.276], [2.012, 5.961, 15.41], [6.824, 10.102, 20.585], [9.898, 9.231, 16.914], [7.099, 8.206, 11.981], [4.002, 4.866, 18.181], [4.888, 5.774, 16.967], [9.617, 3.996, 15.42], [4.04, 8.484, 16.343], [4.715, 10.265, 16.365], [0.726, 0.864, 17.817]]}, "structure_after_r2SCAN": {"cell_angstrom": [10.5, 10.5, 30.0], "elements": "Si O O Si Si Si Si O O Si Si O Si O O O O O O Si O O Si O O O O Si O Si O Si O O O O O O Si O O O Si O Si O Si Si O Si O Si Si O O Si O O O O O O O Si O Si O O O O O O O O O O Hf O O O O O O Hf Hf O Hf Hf Hf Hf O Hf O O Hf Hf Hf O O O O O O Hf Hf O O O O O O O Hf O O Hf O O O O O Hf O Hf O O O O O O O Hf O Hf O Hf Hf O O O Hf O Hf Hf Al O O O O O O O O O Al Al Al Al O O Al O Al Al O Al Al O Al O O O Al O", "tags": "111001111100101010001101100110101000101010111000011100101001101101110101111211211211111112111211211121221121112122111221211122121221121121112211111111111111111111111111111111", "positions_angstrom": [[1.082, 0.767, 13.371], [4.228, 4.612, 10.464], [2.605, 8.542, 10.982], [3.596, 3.694, 6.448], [5.059, 10.08, 8.268], [7.778, 4.706, 11.727], [0.785, 3.418, 12.459], [8.801, 10.263, 11.803], [0.126, 1.994, 12.83], [1.461, 7.565, 11.515], [6.963, 6.134, 8.035], [6.933, 4.547, 8.326], [9.561, 9.491, 10.622], [4.485, 0.013, 5.057], [6.241, 5.099, 12.034], [4.47, 0.942, 7.572], [2.433, 3.278, 12.334], [0.477, 1.61, 7.715], [4.698, 9.013, 7.12], [1.615, 8.083, 6.907], [4.697, 1.805, 12.478], [10.203, 5.8, 9.16], [4.222, 6.594, 6.401], [0.138, 4.056, 11.165], [7.953, 3.621, 10.556], [10.227, 4.294, 7.057], [6.672, 10.283, 8.434], [4.21, 8.673, 11.038], [2.328, 0.738, 12.339], [5.058, 1.201, 6.054], [8.503, 3.967, 13.005], [3.952, 9.093, 5.656], [10.147, 0.052, 9.568], [4.401, 7.62, 5.12], [2.312, 8.982, 5.698], [0.42, 6.954, 6.834], [3.844, 5.621, 12.952], [8.428, 6.353, 7.333], [4.304, 3.304, 9.513], [5.656, 6.439, 7.143], [0.111, 8.415, 11.243], [4.059, 3.789, 7.995], [3.28, 1.957, 11.779], [3.329, 2.156, 10.175], [7.182, 3.236, 9.204], [4.502, 2.638, 5.604], [7.608, 0.792, 7.535], [0.862, 3.185, 7.532], [8.03, 2.126, 8.407], [7.724, 7.392, 10.673], [1.382, 7.36, 13.114], [0.793, 4.949, 9.978], [9.959, 5.845, 7.573], [2.048, 3.235, 6.432], [8.608, 8.451, 9.828], [10.395, 0.1, 7.969], [6.784, 6.844, 9.468], [1.39, 3.783, 8.959], [3.802, 5.15, 5.799], [4.56, 9.544, 9.695], [4.676, 9.461, 12.345], [8.996, 0.065, 7.106], [0.94, 4.418, 13.726], [4.745, 5.634, 11.627], [0.916, 9.347, 7.708], [8.252, 3.315, 14.453], [5.755, 2.602, 9.588], [4.732, 7.134, 11.03], [6.688, 1.162, 6.219], [1.645, 6.114, 10.734], [2.917, 7.122, 7.316], [8.516, 6.095, 11.335], [5.728, -0.141, 19.224], [1.365, 3.487, 20.096], [7.119, 6.747, 18.73], [6.825, 0.055, 24.764], [8.042, 3.366, 19.022], [8.498, 1.738, 14.905], [8.755, 5.832, 23.124], [4.562, 7.424, 18.68], [0.744, 6.492, 19.855], [10.019, 3.791, 22.383], [9.238, 2.113, 20.21], [10.279, 1.891, 16.123], [5.89, 7.47, 17.054], [9.023, 0.068, 16.552], [2.208, 10.269, 18.829], [2.334, 7.346, 16.435], [0.227, 2.195, 21.446], [5.353, 5.632, 23.634], [9.164, 7.39, 20.908], [5.617, 2.209, 21.852], [10.028, 8.857, 18.518], [3.666, 9.223, 23.592], [5.611, 1.598, 18.367], [10.417, 5.761, 21.727], [7.692, 7.41, 22.418], [3.163, 10.118, 20.542], [3.655, 0.376, 17.512], [2.454, 5.593, 17.949], [6.737, 4.633, 24.608], [9.724, 2.849, 17.856], [0.457, 7.333, 22.888], [5.585, 9.674, 23.574], [2.68, 6.85, 19.59], [6.445, 8.22, 20.968], [7.499, 2.498, 22.674], [6.372, 5.8, 21.851], [9.305, 4.933, 19.563], [3.73, 7.288, 21.267], [2.077, 2.295, 22.509], [8.639, 7.741, 16.814], [2.829, 0.367, 22.336], [6.151, 7.702, 23.744], [10.403, 5.806, 17.229], [9.435, 0.512, 18.878], [4.072, 5.052, 19.814], [6.471, 0.087, 21.957], [4.711, 3.919, 22.611], [7.681, 1.412, 18.346], [3.599, 6.363, 24.136], [3.009, 3.78, 21.404], [6.376, 2.809, 20.035], [3.131, 2.082, 15.965], [8.634, 9.089, 23.035], [9.978, 0.623, 22.479], [1.41, 1.408, 14.916], [8.99, 2.219, 24.713], [6.381, 9.249, 16.302], [1.926, 5.458, 22.101], [4.546, 1.109, 23.16], [9.279, 6.914, 18.677], [1.426, 3.183, 16.757], [8.267, 0.748, 23.594], [8.692, 8.673, 14.23], [10.2, 9.218, 21.735], [8.392, 3.874, 23.809], [4.062, 2.954, 17.698], [0.651, 0.265, 20.27], [8.559, 9.926, 20.324], [2.549, 7.491, 22.892], [1.544, 9.422, 22.64], [0.647, 4.266, 18.299], [5.654, 6.596, 20.143], [0.09, 8.194, 13.968], [4.007, 0.431, 14.856], [6.681, -0.006, 13.917], [5.921, 1.117, 16.438], [0.747, 8.413, 15.811], [6.866, 6.35, 15.592], [2.145, 8.339, 18.324], [9.785, 6.52, 14.541], [0.409, 9.899, 13.663], [3.978, 2.175, 20.672], [7.737, 9.448, 12.887], [2.765, 4.743, 13.924], [8.322, 7.209, 15.144], [0.231, 5.219, 15.188], [6.766, 3.669, 14.87], [3.598, 3.541, 14.902], [7.355, 0.364, 15.594], [6.836, 3.992, 17.607], [4.985, 0.32, 13.335], [6.278, 4.715, 16.102], [2.003, 5.781, 15.323], [6.822, 9.838, 20.413], [9.87, 9.027, 16.75], [7.093, 8.136, 11.952], [3.985, 4.647, 18.008], [4.881, 5.565, 16.818], [9.554, 3.833, 15.38], [4.05, 8.307, 16.18], [4.73, 10.069, 16.219], [0.727, 0.636, 17.648]]}, "run_times": ["melt and quench of 2 cells with the learned potential PET-MAD, 64 runs (174 atoms): 3,056 to 6,190 s each on 4 vCPUs (AMD EPYC).", "r²SCAN relaxation, 128 runs (174 atoms): 103 to 1,002 s each on 16 vCPUs (AMD EPYC, Intel Xeon).", "HSE06 single point, 4 runs (174 atoms): 357 to 930 s each on 16 vCPUs (AMD EPYC, Intel Xeon)."]}